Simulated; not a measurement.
{"formula": "AuAsOS", "space_group": "P2_1", "property": "point defect", "of": {"defect": "N on O's site", "site": ["O", "2a", 0.2971, 0.6286, 0.6151]}, "method": {"name": "DD-RSH-CAM supercell at one k-point, with the atoms held where r²SCAN left them after a search in PBEsol, and corrected for its size", "program": "VASP 6.6.1, with our DFT code for the band gap and the permittivities, and pydefect 0.10.1 for the correction", "known_error": "Four deep acceptors' levels were 0.4 to 1.2 eV deeper than measured."}, "notes": ["Charges from +1 to −1 were calculated, in a supercell of 64 atoms whose images lie 11.3 Å apart. There, at one mean-value k-point, away from Γ, VASP relaxed eleven defect structures with PBEsol, and then, with r²SCAN, the best at each charge that the defect held. A relaxation stops, often at its first step in the second functional, once it is predicted to gain under 4 meV more in the first or 8 meV in the second, and that gain is counted. One that runs out of steps may have up to 50 meV left. The size correction (after Kumagai and Oba) uses a static permittivity of 6.1 to 8.6 by axis. Of two sites it is on the one that is lowest at a charge of −1, by 0.18 eV in PBEsol. Its other charges were started only there, and on another site its levels may differ.", "Only the nearest neighbours are listed, so longer bonds may be left out.", "The remaining notes are on the crystal's structure and ground state.", "In our tests on compounds of Rh, Ir, Pd, Pt or Au with oxygen or a halogen, the gap in r²SCAN was typically 30 to 50% narrower than HSE06's, which may itself be too wide.", "With spin–orbit coupling a gap in r²SCAN is usually too narrow, so it needn't be nearer the real one than the gap without."], "caution": "Some of these results are doubtful; see the notes after them.", "values": {"host_band_gap_eV": 3.56, "stable_charges": [1, 0, -1], "transition_levels": [{"charges": "+1/0", "above_valence_band_eV": 0.16, "below_conduction_band_eV": 3.4}, {"charges": "0/-1", "above_valence_band_eV": 1.5, "below_conduction_band_eV": 2.06}]}, "structure": {"cell": {"a": 6.607, "b": 4.559, "c": 12.325, "beta": 98.16}, "sites": [["Au", "2a", 0.0544, 0, 0.1866], ["Au", "2a", 0.3406, 0.2102, -0.0003], ["As", "2a", 0.0335, 0.7502, 0.5926], ["As", "2a", 0.452, 0.3899, 0.7046], ["O", "2a", 0.0804, -0.077, 0.466], ["O", "2a", 0.2971, 0.6286, 0.6151], ["S", "2a", 0.2229, 0.2003, 0.8141], ["S", "2a", 0.3598, 0.2465, 0.1874]], "relaxed_in": "r²SCAN", "starting_structure": "a calculated one from the Open Quantum Materials Database"}, "ground_state": {"method": "r²SCAN", "program": "our DFT code", "energy_above_hull_meV_per_atom": 65, "magnetic_order": "none"}, "notes_on_the_results": {"notes": ["VASP then ran DD-RSH-CAM on four of the defect's structures and on the perfect cell, with the atoms held. Those are the states that were stable in r²SCAN or might become so, and the hybrid hasn't tested any other charge. The valence-band top is the perfect cell's highest level, moved by r²SCAN's step from its k-point to the true top, and the gap of 3.6 eV is DD-RSH-CAM's by our DFT code. These values leave out spin–orbit coupling, which narrows the ground state's gap by 0.14 eV. DD-RSH-CAM's share of exact exchange falls from 100% at short range to 19% at long range, which is the inverse of the crystal's electronic permittivity, and is half way between at 0.4 Å. Where a band edge is made of d levels whose shell isn't full, DD-RSH-CAM's gap can be far too wide: by 1 to 3 eV in the monoxides from MnO to NiO (Liu et al., 2020, J. Phys.: Condens. Matter 32, 015502). In our tests it is 0.7 eV too wide in TiO₂, whose shell is empty, and in LiCoO₂, whose cobalt has no moment, it is 6.5 eV where HSE06 gives 4.2.", "As the Fermi level rises through the gap, the defect's charge goes from +1 to 0, then −1. (+1/0) lies 0.16 eV above the valence-band top and 3.40 eV below the conduction-band bottom. (0/−1) lies 1.50 eV above the valence-band top and 2.06 eV below the conduction-band bottom.", "Counting from the valence-band top, the study from r²SCAN's energies, in HSE06's gap of 2.9 eV, has (+1/0) unsettled at 0.00 eV; (0/−1) at 1.02 eV. That puts (0/−1) 1.85 eV below HSE06's conduction-band bottom. That study's energy at a charge of 0 isn't plain r²SCAN's, whose self-interaction tends to spread a carrier. The trapped hole's energy is taken from its orbital, as calculated in the same structure without that carrier. Not all of that study's levels are settled.", "At a charge of −1, it has 2 As at 1.73 to 1.79 Å, where O had 2 As at 1.77 to 1.81 Å, and lies 0.3 Å off the site. At a charge of 0, with one unpaired electron and 56% of the atoms' spin on one N, it has 2 As at 1.73 to 1.81 Å, where O had 2 As at 1.77 to 1.81 Å, and lies 0.3 Å off the site. At a charge of +1, it has 2 As at 1.76 Å, where O had 2 As at 1.77 to 1.81 Å, and one O atom has moved 0.9 Å off its site.", "At a charge of +1, DD-RSH-CAM leaves a force of 1.1 eV/Å, net of any in the perfect cell, on an atom, so that state might gain up to some tenths of an eV by relaxing. With self-interaction taken out, the study in r²SCAN traps a hole 1.02 eV from the valence-band top, at a charge of 0. Methods can differ by half an eV or more on such a carrier, even on one structure.", "At a charge of +1 at least one starting structure didn't settle, or rearranged the whole cell, and is left out.", "The remaining notes are on the crystal's structure and ground state.", "The crystal's relaxation moved far from the starting structure."]}, "run_times": {"this_property": ["Our DFT code, r²SCAN DFPT permittivity and Born charges with their ground state (16 atoms, 40 k-points, further k-points of its own for the field's response): 42 s on 16 vCPUs (Intel Xeon).", "Our DFT code, RPA@r²SCAN dielectric matrix at one q-point with its ground state (16 atoms, 2 k-points, 1,533 empty bands, 150 eV screening cutoff): 80 s on 16 vCPUs (Intel Xeon).", "Our DFT code, DD-RSH-CAM single point (16 atoms, 32 k-points): 3.7 min on 16 vCPUs (Intel Xeon).", "Our DFT code, DD-RSH-CAM's screened stand-in single point with band energies (16 atoms, 32 k-points, bands at 6 k-points): 5.4 min on 16 vCPUs (Intel Xeon).", "Our DFT code, r²SCAN single point (16 atoms, 32 k-points): 29 s on 4 vCPUs (Intel Xeon).", "Our DFT code, HSE06 single point with band energies (16 atoms, 32 k-points, bands at 6 k-points): 2.5 min on 16 vCPUs (AMD EPYC).", "Our DFT code, r²SCAN single point with band energies (16 atoms, 70 k-points, bands at 4 k-points): 69 s on 4 vCPUs (Intel Xeon).", "Our DFT code, r²SCAN DFPT Γ-point phonons, permittivity and Born charges with their ground state (16 atoms, 40 k-points, further k-points of its own for the field's response): 53 s on 16 vCPUs (AMD EPYC).", "pydefect, finite-size charge corrections, 23 runs: 1 to 5 s each on 4 vCPUs, summing to 63 s.", "Its runs, timed or not, include those on the perfect crystal, and the semilocal search for the defect's structures."]}}